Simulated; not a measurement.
{"material": "amorphous In₇₂Ga₂₃Zn₅ oxide", "family": "amorphous oxide semiconductors", "design": {"base": "In", "second": "Zn", "second_percent": 5, "third": "Ga", "third_percent": 23, "fourth": null, "fourth_percent": 0}, "nominal_atomic_percent": {"Ga": 9.29, "In": 29.09, "O": 59.6, "Zn": 2.02}, "method": "One cell of this glass, which learned potentials quenched from the melt and DFT then relaxed. One cell's values scatter about the glass's. Springs kept the hot anions from pairing. So fast a quench leaves more disorder than a real glass has, and the composition may really crystallise or unmix. VASP then calculated the cells in r²SCAN+rVV10 at one k-point, without spin. A cell counts as relaxed if no force is over 0.15 eV/Å. A learned potential proposes how the ions follow a strain or a field, and directions in which it slides are pinned. That can leave one cell's modulus a fifth too high. The moduli are Voigt's averages, an upper bound. Neighbours are counted within 1.32 times the cation's usual distance to its three nearest anions, and their means are over the cations. The mean bond length averages each kind of bond's median. The formation energy is from the elements' crystals and molecules, whose runs had their own cutoff and k-meshes, with no correction. The electrons' responses are plain r²SCAN's. ε∞ is from our DFT code, by perturbation theory on a 3×3×3 mesh, with the cells as VASP had relaxed them. The ions' part of κ is VASP's, with Born charges from a finite field at one k-point. The spectrum is VASP's, of independent electrons on a 3×3×3 mesh, with the empty bands raised by HSE06's shift. Tauc's line is fitted where α is 30,000 to 200,000 per cm, and no gap is given where it ends well below the cells' lowest transitions. The index is at 633 nm, from our DFT code's ε∞, with that spectrum's dispersion.", "check_against_measurements": {"summary": "Against measurements on dense films and bulk glasses of oxides and oxynitrides, this method's mean error, and its root-mean-square error in a change, were: density 1% low and 5% (45 cases); Young's modulus 18% low and 21% (29 cases); index 1% high and 3% (34 cases); dielectric constant κ 3% low and 37% (76 cases); Tauc gap 13% low and 23% (31 cases, and 1 with no value). Over amorphous materials of all sorts, they were 1% high and 2% for 50 bond lengths, and 1% high and 13% for 53 coordination numbers. No formation energy or thermal conductivity was compared. Those cases had ε∞ from VASP's finite field at one k-point, so the index and κ with our DFT code's ε∞ haven't been compared with measurements.", "properties": {"density": {"bar": "met", "least_change_taken_as_resolved": "12%"}, "Young's modulus": {"bar": "missed, with an error in a change of 21% (23% among films), against a bar of 11% and 64% for predicting no change", "least_change_taken_as_resolved": "26%"}, "refractive index": {"bar": "missed, with an error in a change of 4.1% among films, against a bar of 3.5% and 19% for predicting no change", "least_change_taken_as_resolved": "7%"}, "dielectric constant κ": {"bar": "missed, with an error in a change of 37% (45% among films), against a bar of 15% and 90% for predicting no change", "least_change_taken_as_resolved": "57%"}, "mean bond length": {"bar": "missed, with an error in a change of 2.7% among films, against a bar of 2% and 22% for predicting no change", "least_change_taken_as_resolved": "4%"}, "mean coordination number": {"bar": "missed, with an error in a change of 13% (15% among films), against a bar of 10% and 69% for predicting no change", "least_change_taken_as_resolved": "17%"}}}, "atoms_in_the_cell": {"Ga": 9, "In": 29, "O": 59, "Zn": 2}, "density_g_per_cm3": 6.329, "youngs_modulus_gpa": 105.869, "mean_coordination": 5.25, "mean_bond_length_angstrom": 2.096, "formation_energy_ev_per_atom": -1.814, "static_dielectric_constant": 12.86, "refractive_index": 2.116, "bulk_modulus_gpa": 100.658, "shear_modulus_gpa": 39.96, "electronic_dielectric_constant": 4.222, "hse06_gap_between_levels_at_gamma_ev": 2.398, "failures": [], "structure_from_the_learned_potential": {"cubic_cell_side_angstrom": 10.981, "positions_angstrom": {"Ga": [[1.516, 10.406, 8.778], [0.187, 0.359, 1.324], [9.025, 2.826, 5.953], [6.411, 6.29, 3.042], [8.448, 2.41, 9.177], [1.063, 4.548, 5.455], [1.162, 2.078, 9.946], [0.781, 8.133, 1.242], [5.458, 6.581, 6.096]], "In": [[9.11, 6.835, 10.02], [6.126, 10.154, 2.931], [6.754, 4.508, 0.086], [7.786, 8.403, 4.884], [4.042, 1.638, 4.301], [6.554, 9.006, 7.99], [5.822, 7.983, 0.415], [3.484, 8.127, 8.623], [2.819, 5.37, 0.241], [7.325, 0.729, 0.565], [0.777, 7.555, 4.673], [6.903, 2.946, 3.559], [3.327, 4.454, 8.305], [4.322, 0.954, 9.084], [3.578, 4.744, 3.674], [9.682, 5.676, 2.796], [6.665, 0.733, 6.154], [9.626, 10.124, 10.031], [3.673, 7.89, 2.855], [9.136, 6.051, 6.488], [8.977, 8.848, 1.982], [4.169, 2.557, 1.072], [9.954, 3.525, 0.628], [3.165, 10.734, 0.774], [3.666, 9.765, 5.851], [1.056, 1.394, 6.221], [9.733, 9.587, 7.04], [6.297, 3.674, 7.257], [1.209, 2.678, 2.795]], "O": [[4.774, 8.163, 6.761], [7.248, 7.109, 6.446], [1.761, 3.961, 9.83], [1.653, 1.239, 8.216], [7.713, 9.907, 6.435], [3.097, 1.234, 2.384], [4.987, 5.294, 7.263], [9.89, 8.015, 5.701], [2.149, 5.932, 4.568], [1.365, 9.858, 1.476], [8.34, 9.959, 3.642], [5.294, 0.943, 0.005], [4.495, 9.389, 1.649], [2.295, 7.142, 1.305], [2.54, 8.684, 4.355], [5.226, 10.818, 4.72], [10.823, 3.075, 5.998], [6.575, 1.149, 2.456], [8.287, 1.771, 4.635], [10.315, 3.745, 2.738], [2.221, 3.224, 4.602], [2.889, 1.579, 10.596], [10.26, 2.948, 9.448], [9.954, 5.583, 0.601], [4.849, 3.205, 3.044], [7.289, 6.515, 0.011], [1.592, 4.758, 7.188], [4.7, 4.244, 10.954], [7.359, 3.945, 9.073], [0.555, 2.2, 0.829], [5.311, 5.704, 4.471], [8.159, 7.086, 3.16], [0.478, 0.25, 10.307], [2.565, 4.14, 1.895], [10.167, 8.309, 0.238], [7.292, 4.686, 2.436], [5.358, 8.312, 9.481], [10.765, 7.691, 2.782], [10.415, 0.167, 5.912], [2.287, 9.28, 7.359], [10.563, 5.651, 4.921], [2.799, 0.646, 5.566], [10.974, 9.377, 8.599], [4.988, 6.566, 1.817], [5.364, 10.819, 7.636], [8.028, 2.786, 0.33], [3.052, 6.297, 9.385], [5.885, 8.192, 3.82], [8.008, 4.381, 5.936], [5.758, 2.511, 5.457], [4.539, 2.772, 8.137], [8.02, 2.026, 7.328], [8.158, 0.6, 9.617], [0.182, 0.881, 3.133], [9.393, 10.812, 1.11], [8.439, 8.643, 8.899], [7.149, 9.443, 1.082], [3.09, 9.995, 9.747], [9.939, 5.922, 8.367]], "Zn": [[0.27, 4.538, 8.612], [9.612, 0.423, 4.11]]}}, "structure_relaxed_by_dft": {"cubic_cell_side_angstrom": 10.971, "positions_angstrom": {"Ga": [[1.504, 10.389, 8.76], [0.184, 0.356, 1.326], [9.026, 2.815, 5.95], [6.406, 6.276, 3.034], [8.442, 2.412, 9.173], [1.081, 4.562, 5.447], [1.162, 2.077, 9.935], [0.777, 8.115, 1.238], [5.454, 6.568, 6.088]], "In": [[9.082, 6.825, 10.012], [6.115, 10.145, 2.925], [6.749, 4.506, 0.078], [7.774, 8.392, 4.884], [4.046, 1.644, 4.288], [6.544, 8.985, 7.98], [5.796, 7.975, 0.416], [3.47, 8.115, 8.602], [2.826, 5.365, 0.247], [7.32, 0.726, 0.561], [0.779, 7.568, 4.68], [6.9, 2.951, 3.557], [3.334, 4.446, 8.317], [4.307, 0.944, 9.062], [3.587, 4.748, 3.646], [9.675, 5.67, 2.803], [6.656, 0.731, 6.141], [9.614, 10.101, 10.025], [3.657, 7.885, 2.871], [9.133, 6.046, 6.481], [8.965, 8.836, 1.983], [4.181, 2.548, 1.065], [9.947, 3.522, 0.63], [3.161, 10.715, 0.77], [3.672, 9.77, 5.851], [1.064, 1.409, 6.209], [9.718, 9.593, 7.035], [6.296, 3.675, 7.245], [1.216, 2.668, 2.796]], "O": [[4.765, 8.154, 6.751], [7.246, 7.096, 6.451], [1.76, 3.957, 9.827], [1.67, 1.238, 8.203], [7.702, 9.897, 6.428], [3.09, 1.228, 2.386], [4.982, 5.294, 7.279], [9.883, 8.02, 5.7], [2.174, 5.957, 4.544], [1.364, 9.843, 1.468], [8.326, 9.947, 3.639], [5.298, 0.937, 10.963], [4.485, 9.369, 1.649], [2.296, 7.128, 1.308], [2.526, 8.711, 4.355], [5.225, 10.81, 4.708], [10.824, 3.088, 5.997], [6.56, 1.155, 2.448], [8.275, 1.764, 4.628], [10.315, 3.741, 2.739], [2.234, 3.232, 4.595], [2.894, 1.576, 10.587], [10.261, 2.939, 9.438], [9.934, 5.58, 0.604], [4.855, 3.211, 3.02], [7.265, 6.516, 0.025], [1.611, 4.764, 7.185], [4.695, 4.246, 10.931], [7.362, 3.968, 9.059], [0.552, 2.191, 0.836], [5.325, 5.666, 4.471], [8.151, 7.079, 3.162], [0.469, 0.245, 10.286], [2.556, 4.136, 1.892], [10.151, 8.294, 0.233], [7.301, 4.678, 2.419], [5.342, 8.291, 9.469], [10.75, 7.694, 2.789], [10.378, 0.215, 5.941], [2.272, 9.27, 7.33], [10.563, 5.656, 4.911], [2.808, 0.662, 5.57], [10.957, 9.339, 8.591], [4.957, 6.54, 1.825], [5.347, 10.796, 7.614], [8.024, 2.776, 0.318], [3.038, 6.298, 9.385], [5.859, 8.178, 3.827], [8.004, 4.378, 5.911], [5.744, 2.516, 5.447], [4.551, 2.766, 8.134], [7.999, 2.027, 7.324], [8.153, 0.586, 9.596], [0.198, 0.863, 3.152], [9.373, 10.805, 1.114], [8.417, 8.623, 8.903], [7.137, 9.426, 1.086], [3.081, 9.97, 9.736], [9.916, 5.908, 8.365]], "Zn": [[0.274, 4.543, 8.607], [9.601, 0.413, 4.109]]}}, "run_times": ["r²SCAN response to a field in our DFT code, 4 runs (99 atoms): 26 to 34 s each on one H100."]}